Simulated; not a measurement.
{"material": "amorphous Si₆₇H₂₅C₈ at 2.216 g/cm³", "family": "covalent amorphous films", "design": {"base": "Si", "second": "H", "second_percent": 25, "third": "C", "third_percent": 8, "fourth": null, "fourth_percent": 0, "packing": 99}, "nominal_atomic_percent": {"C": 8.0, "H": 25.0, "Si": 67.0}, "method": "One cell of this glass, which learned potentials quenched from the melt and DFT then relaxed. One cell's values scatter about the glass's. Springs hindered gas molecules from forming while it was hot, and where there is Si they also hinder any O from bonding to C or H. The density is an input. So fast a quench leaves far more dangling bonds than a real film has, and the composition may really crystallise or unmix. VASP then calculated the cells in r²SCAN+rVV10 at one k-point, without spin. A learned potential proposes how the ions follow a strain or a field, and directions in which it slides are pinned. That can leave one cell's modulus a fifth too high. The moduli are Voigt's averages, an upper bound. Neighbours are counted within 0.4 Å of the sum of their covalent radii but not across four-membered rings, and their means are over the atoms other than hydrogen. The mean bond length averages each kind of bond's median, and leaves out bonds to hydrogen. The formation energy is from the elements' crystals and molecules, with no correction. The electrons' responses are plain r²SCAN's. The spectrum is of independent electrons on a finer mesh, with the empty bands raised by HSE06's shift. The index is at 633 nm, from ε∞ in a finite field, with that spectrum's dispersion.", "check_against_measurements": {"summary": "Against measurements on deposited films, at their measured densities, this method's mean error, and its root-mean-square error in a change, were: Young's modulus 15% high and 31% (9 cases, and 4 with no value); index 31% high and 76% (10 cases, and 7 with no value); dielectric constant κ 4% low and 23% (13 cases, and 1 with no value). Over amorphous materials of all sorts, they were 1% high and 2% for 50 bond lengths, and 1% high and 13% for 53 coordination numbers. The index did no better than predicting no change. No formation energy or thermal conductivity was compared.", "properties": {"Young's modulus": {"bar": "missed, with an error in a change of 31%, against a bar of 22% and 143% for predicting no change", "least_change_taken_as_resolved": "37%"}, "dielectric constant κ": {"bar": "missed, with an error in a change of 23%, against a bar of 15% and 40% for predicting no change", "least_change_taken_as_resolved": "27%"}, "mean bond length": {"bar": "missed, with an error in a change of 2.7% among films, against a bar of 2% and 22% for predicting no change", "least_change_taken_as_resolved": "4%"}, "mean coordination number": {"bar": "missed, with an error in a change of 13% (15% among films), against a bar of 10% and 69% for predicting no change", "least_change_taken_as_resolved": "17%"}}, "failed": {"refractive index": "an error in a change of 76%, against a bar of 3.5% and 18% for predicting no change"}}, "caution": "Some of these results are doubtful; see the notes after them.", "atoms_in_the_cell": {"C": 9, "H": 30, "Si": 80}, "density_g_per_cm3": 2.216, "youngs_modulus_gpa": 104.715, "mean_coordination": 4.045, "mean_bond_length_angstrom": 2.315, "formation_energy_ev_per_atom": 0.157, "pressure_gpa": 2.448, "bulk_modulus_gpa": 70.831, "shear_modulus_gpa": 41.765, "hse06_gap_between_levels_at_gamma_ev": 0.464, "failures": ["It gave no response to a field. Its ε∞ was very uneven or far too large, as a level in the gap can make it, and is left out."], "structure_from_the_learned_potential": {"cubic_cell_side_angstrom": 12.136, "positions_angstrom": {"C": [[0.093, 2.104, 4.413], [7.523, 4.071, 0.268], [1.55, 3.502, 6.909], [9.885, 1.755, 1.902], [4.655, 3.136, 9.085], [6.999, 2.393, 4.006], [7.269, 4.577, 6.223], [3.201, 2.832, 4.273], [5.748, 4.09, 9.501]], "H": [[3.337, 3.423, 3.365], [5.656, 4.244, 2.287], [5.832, 2.411, 1.668], [9.54, 2.283, 4.732], [5.499, 4.584, 10.44], [2.167, 2.738, 7.391], [4.524, 2.36, 9.839], [5.938, 2.62, 4.065], [4.464, 4.685, 6.843], [8.308, 3.589, 0.843], [5.632, 1.56, 6.495], [7.5, 5.314, 6.988], [8.194, 4.126, 5.875], [7.981, 4.684, 11.629], [4.876, 2.638, 8.141], [6.923, 3.305, 11.92], [3.696, 3.644, 8.975], [7.396, 2.221, 4.998], [3.575, 1.277, 6.165], [8.1, 3.113, 7.993], [3.38, 1.784, 4.034], [6.695, 3.574, 9.649], [2.128, 4.426, 7.021], [9.131, 2.455, 2.269], [6.766, 5.06, 5.392], [7.148, 1.506, 3.397], [6.621, 3.811, 6.636], [7.527, 3.236, 3.563], [5.926, 4.863, 8.754], [3.968, 3.15, 4.981]], "Si": [[2.824, 4.865, 0.641], [11.603, 2.415, 2.617], [7.019, 10.677, 11.967], [6.905, 8.355, 12.086], [9.101, 10.121, 7.374], [0.813, 0.411, 4.808], [4.097, 9.903, 1.335], [1.907, 5.626, 10.761], [10.977, 5.678, 7.506], [1.15, 5.43, 4.433], [5.287, 11.58, 2.451], [10.943, 1.767, 7.685], [8.339, 0.166, 6.73], [10.786, 2.612, 5.475], [0.57, 3.854, 10.284], [0.646, 7.811, 1.422], [3.246, 6.682, 9.174], [3.243, 10.429, 5.664], [7.533, 6.328, 3.055], [5.785, 7.689, 7.048], [5.999, 0.55, 11.305], [11.271, 4.622, 1.889], [11.185, 10.815, 1.922], [10.304, 9.554, 10.842], [8.664, 11.059, 10.458], [12.022, 0.844, 11.528], [9.767, 5.718, 3.508], [2.481, 0.338, 6.483], [7.618, 8.575, 2.335], [5.241, 10.981, 4.713], [2.086, 8.576, 8.394], [5.42, 7.129, 3.929], [9.442, 0.045, 2.521], [11.189, 11.471, 7.911], [0.391, 7.318, 11.274], [7.515, 10.96, 2.042], [11.508, 10.975, 5.663], [6.39, 8.93, 5.08], [1.09, 1.343, 1.347], [9.263, 7.998, 0.19], [0.994, 10.643, 8.96], [3.826, 9.663, 11.152], [11.976, 10.731, 11.867], [4.108, 9.267, 7.428], [0.037, 3.703, 8.062], [10.658, 8.596, 2.026], [4.739, 6.235, 0.353], [8.753, 1.84, 8.361], [2.073, 9.459, 2.33], [4.964, 1.376, 1.087], [10.466, 8.7, 8.69], [8.268, 1.187, 10.578], [7.407, 9.868, 8.933], [6.473, 5.097, 1.382], [0.079, 7.723, 7.481], [12.097, 8.714, 5.367], [2.949, 2.452, 0.448], [2.391, 0.357, 8.89], [5.489, 10.925, 8.241], [1.51, 3.252, 4.996], [4.314, 11.697, 10.007], [5.233, 7.99, 1.779], [6.989, 7.58, 9.085], [2.135, 8.756, 4.541], [5.009, 7.544, 10.524], [9.296, 6.679, 8.926], [10.276, 7.909, 4.164], [3.108, 6.674, 4.978], [9.433, 11.587, 4.783], [8.705, 9.361, 5.136], [6.068, 0.141, 6.443], [10.845, 4.138, 11.739], [4.085, 6.116, 7.012], [1.129, 11.56, 2.697], [1.161, 5.686, 2.146], [10.003, 1.941, 12.098], [10.973, 4.978, 5.316], [10.284, 6.325, 11.032], [1.463, 9.375, 10.875], [1.731, 1.882, 10.57]]}}, "structure_relaxed_by_dft": {"cubic_cell_side_angstrom": 12.136, "positions_angstrom": {"C": [[0.08, 2.08, 4.425], [7.562, 4.195, 0.216], [1.566, 3.47, 6.931], [9.883, 1.794, 1.893], [4.695, 3.144, 9.128], [6.984, 2.39, 3.964], [7.247, 4.5, 6.214], [3.175, 2.859, 4.243], [5.778, 4.127, 9.522]], "H": [[3.286, 3.474, 3.341], [5.715, 4.263, 2.263], [5.833, 2.51, 1.63], [9.501, 2.179, 4.809], [5.53, 4.629, 10.462], [2.167, 2.69, 7.415], [4.564, 2.386, 9.907], [5.921, 2.608, 4.056], [4.459, 4.662, 6.882], [8.42, 3.845, 0.794], [5.651, 1.573, 6.529], [7.478, 5.232, 6.989], [8.174, 4.049, 5.863], [7.929, 4.806, 11.523], [4.93, 2.62, 8.195], [7.037, 3.331, 11.941], [3.731, 3.644, 8.993], [7.401, 2.163, 4.941], [3.644, 1.239, 6.099], [8.13, 3.094, 7.974], [3.355, 1.814, 3.972], [6.743, 3.633, 9.656], [2.161, 4.389, 7.039], [9.13, 2.514, 2.246], [6.747, 4.991, 5.381], [7.123, 1.534, 3.303], [6.594, 3.728, 6.62], [7.497, 3.262, 3.556], [5.92, 4.9, 8.76], [3.961, 3.167, 4.943]], "Si": [[2.802, 4.831, 0.697], [11.611, 2.428, 2.623], [7.043, 10.643, 11.971], [6.888, 8.333, 0.091], [9.19, 10.103, 7.387], [0.834, 0.389, 4.809], [4.082, 9.955, 1.331], [1.958, 5.628, 10.772], [10.952, 5.654, 7.51], [1.032, 5.419, 4.499], [5.294, 11.646, 2.42], [10.947, 1.729, 7.719], [8.323, 0.118, 6.756], [10.763, 2.557, 5.504], [0.617, 3.858, 10.289], [0.64, 7.794, 1.418], [3.316, 6.716, 9.212], [3.259, 10.392, 5.618], [7.461, 6.373, 3.053], [5.869, 7.662, 6.947], [6.001, 0.517, 11.333], [11.249, 4.642, 1.914], [11.147, 10.818, 1.978], [10.291, 9.564, 10.853], [8.667, 11.068, 10.442], [12.012, 0.868, 11.506], [9.685, 5.695, 3.526], [2.54, 0.317, 6.448], [7.378, 8.687, 2.679], [5.237, 11.02, 4.662], [2.135, 8.5, 8.273], [5.255, 7.083, 3.959], [9.427, 0.093, 2.54], [11.276, 11.442, 7.877], [0.439, 7.322, 11.261], [7.527, 10.985, 2.034], [11.53, 10.942, 5.631], [6.363, 8.939, 4.965], [1.068, 1.331, 1.335], [9.257, 8.006, 0.178], [1.083, 10.546, 8.928], [3.824, 9.645, 11.157], [11.915, 10.774, 11.933], [4.16, 9.21, 7.34], [0.049, 3.681, 8.076], [10.652, 8.575, 2.014], [4.655, 6.263, 0.404], [8.745, 1.81, 8.375], [2.062, 9.453, 2.312], [4.974, 1.442, 1.089], [10.507, 8.643, 8.725], [8.253, 1.194, 10.594], [7.431, 9.891, 8.906], [6.459, 5.168, 1.341], [0.09, 7.69, 7.434], [12.086, 8.672, 5.315], [2.923, 2.426, 0.424], [2.419, 0.318, 8.853], [5.473, 10.898, 8.215], [1.493, 3.242, 5.015], [4.332, 11.669, 10.008], [5.19, 8.033, 1.829], [7.006, 7.606, 9.024], [2.14, 8.709, 4.516], [5.088, 7.561, 10.592], [9.273, 6.651, 8.945], [10.216, 7.899, 4.143], [3.029, 6.588, 5.007], [9.453, 11.608, 4.787], [8.704, 9.393, 5.165], [6.051, 0.145, 6.424], [10.887, 4.166, 11.742], [4.119, 6.108, 7.024], [1.114, 11.55, 2.695], [1.142, 5.684, 2.205], [10.006, 1.977, 12.08], [10.889, 4.921, 5.327], [10.326, 6.358, 11.037], [1.42, 9.455, 10.943], [1.737, 1.856, 10.522]]}}, "notes_on_the_results": {"known_limit": "A later test found that the cells of amorphous Si₆₇H₂₅C₈ at 2.216 g/cm³ (a packing of 99) have partly unmixed. On average, Si is 94% of the atoms in a cell's richer half and 48% in the other, where a random mix would give about 74% and 60%. The means over the cells may therefore depend on their size, and needn't be a uniform film's. "}, "run_times": ["melt and quenches on learned NEPs in LAMMPS, and an anneal on PET-MAD-S 1.6, 6 runs (119 to 121 atoms): 6,244 to 7,835 s each on 4 vCPUs (AMD EPYC).", "r²SCAN+rVV10 relaxation in VASP, 6 runs (119 to 121 atoms): 317 to 716 s each on 16 vCPUs (AMD EPYC, Intel Xeon).", "r²SCAN response to a field in VASP, 3 runs (119 to 121 atoms): 1,183 to 2,536 s each on 16 vCPUs (AMD EPYC, Intel Xeon).", "r²SCAN+rVV10 force constants in VASP, 3 runs (119 to 121 atoms): 438 to 765 s each on 16 vCPUs (AMD EPYC, Intel Xeon).", "r²SCAN+rVV10 elastic constants in VASP, 6 runs (119 to 121 atoms): 788 to 2,378 s each on 16 vCPUs (AMD EPYC, Intel Xeon).", "HSE06 levels in VASP, 4 runs (119 to 121 atoms): 95 to 521 s each on 16 vCPUs (AMD EPYC, Intel Xeon).", "r²SCAN optical spectrum in VASP, 4 runs (119 to 121 atoms): 379 to 663 s each on 16 vCPUs (AMD EPYC).", "r²SCAN response to a field in VASP, with no result: 138 s on 16 vCPUs (AMD EPYC)."]}